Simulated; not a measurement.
{"formula": "CsNbMoO6", "space_group": "P3", "property": "electric field gradients and quadrupole couplings", "method": {"name": "r²SCAN", "program": "dft", "known_error": "In our tests on 74 crystals, 83 quadrupole couplings of various elements lay typically 10% from the measured ones, and within 25% four times in five, though small ones can be far off."}, "notes": ["The gradients are for atoms at rest. Vzz is the tensor's principal value of largest size. A coupling is the size of eQVzz/h, for the isotope's tabulated quadrupole moment Q (Stone, IAEA, INDC(NDS)-0833, 2021). A site's number counts its element's sites in the structure's order.", "The remaining notes are on the crystal's structure and ground state.", "In a wide-gap oxide of Ti, V, Nb, Ta, Mo or W, the gap in r²SCAN is typically 0 to 15% below the measured edge of absorption, by our tests."], "caution": "The crystal's structure or ground state is in some doubt; see the notes after the results.", "structure": {"cell": {"a": 5.306, "c": 6.622}, "sites": [["Cs", "1a", 0, 0, 0], ["Nb", "1b", "1/3", "2/3", 0.4523], ["Mo", "1c", "2/3", "1/3", 0.5344], ["O", "3d", 0.4083, 0.0041, 0.6645], ["O", "3d", 0.414, 0.3986, 0.3273]], "relaxed_in": "r²SCAN", "starting_structure": "a calculated one from the Alexandria database"}, "values": {"sites": {"Cs": {"Vzz_1e21_V_per_m2": -7.94, "asymmetry": 0.0, "isotope": "133Cs", "quadrupole_coupling_size_MHz": 0.659, "highest_NQR_line_MHz": 0.141}, "Nb": {"Vzz_1e21_V_per_m2": 4.53, "asymmetry": 0.0, "Vzz_axis": "along c", "isotope": "93Nb", "quadrupole_coupling_size_MHz": 35.1, "highest_NQR_line_MHz": 5.85}, "Mo": {"Vzz_1e21_V_per_m2": 0.52, "asymmetry": 0.0, "isotope": "95Mo", "quadrupole_coupling_size_MHz": 0.277, "highest_NQR_line_MHz": 0.083}, "O1": {"Vzz_1e21_V_per_m2": -1.16, "asymmetry": 0.51, "isotope": "17O", "quadrupole_coupling_size_MHz": 0.719, "highest_NQR_line_MHz": 0.206}, "O2": {"Vzz_1e21_V_per_m2": 2.45, "asymmetry": 0.76, "isotope": "17O", "quadrupole_coupling_size_MHz": 1.52, "highest_NQR_line_MHz": 0.418}}}, "ground_state": {"method": "r²SCAN", "program": "dft", "energy_above_hull_meV_per_atom": 74, "magnetic_order": "none"}, "notes_on_the_results": {"notes": ["By Löwdin's projections, Nb's d orbitals hold 3.06 electrons, and dxy + dx²−y² − (dxz + dyz)/2 − dz² is +0.12, with z along the axis of Vzz. These counts move charge from anions to cations, so they compare only between sites with like neighbours, and to about 0.03 electron. A positive imbalance makes Vzz more positive, but uneven p orbitals, which aren't counted, often outweigh it.", "The remaining notes are on the crystal's structure and ground state.", "The crystal lies 74 meV per atom above another structure of this formula, one from our own calculations in space group Cc."]}, "run_times": {"this_property": ["r²SCAN single point with electric field gradients (9 atoms, 294 k-points): 17 s on 4 vCPUs (Intel Xeon).", "r²SCAN single point (9 atoms, 294 k-points): 32 s on 4 vCPUs (Intel Xeon).", "Together these used 3.3 vCPU-minutes."]}}